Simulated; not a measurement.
{"material": "amorphous As₂₃Si₁₅Te₆₂", "family": "selector and phase-change alloys", "design": {"base": "Te", "second": "Si", "second_percent": 15, "third": "As", "third_percent": 23, "fourth": null, "fourth_percent": 0}, "nominal_atomic_percent": {"As": 23.0, "Si": 15.0, "Te": 62.0}, "method": "One cell of this glass, which learned potentials quenched from the melt and DFT then relaxed. One cell's values scatter about the glass's. The melts were cooled under a load, which was chosen to bring six trial glasses near their measured densities. So fast a quench leaves more disorder than a real glass has, and the composition may really crystallise or unmix. VASP then calculated the cells in r²SCAN+rVV10 at one k-point, without spin. A cell counts as relaxed if no force is over 0.15 eV/Å. A learned potential proposes how the ions follow a strain or a field, and directions in which it slides are pinned. That can leave one cell's modulus a fifth too high. The moduli are Voigt's averages, an upper bound. Neighbours are counted within 0.4 Å of the sum of their covalent radii but not across four-membered rings, and their means are over the atoms. The mean bond length averages each kind of bond's median. The formation energy is from the elements' crystals and molecules, whose runs had their own cutoff and k-meshes, with no correction. The electrons' responses are plain r²SCAN's. The spectrum is of independent electrons on a finer mesh, with the empty bands raised by HSE06's shift. Tauc's line is fitted where α is 100,000 to 400,000 per cm. The index is at 1550 nm, from that spectrum alone. The index leaves out the defects' absorption, below the Tauc gap or under 0.25 eV in r²SCAN. A nearly gapless cell's index can be a fifth from the others'.", "check_against_measurements": {"summary": "Against measurements on chalcogenide films and glasses, this method's mean error, and its root-mean-square error in a change, were: density 3% low and 4% (32 cases, and 1 with no value); Young's modulus 14% low and 20% (32 cases); index 7% high and 11% (18 cases); dielectric constant κ 4% high and 24% (8 cases, and 2 with no value); Tauc gap 22% low and 29% (27 cases). Over amorphous materials of all sorts, they were 1% high and 2% for 50 bond lengths, and 1% high and 13% for 53 coordination numbers. Between like materials the Tauc gap did no better than predicting no change. There were too few cases to judge dielectric constant κ. No formation energy or thermal conductivity was compared.", "properties": {"density": {"bar": "met", "least_change_taken_as_resolved": "10%"}, "Young's modulus": {"bar": "missed, with an error in a change of 20%, against a bar of 13% and 44% for predicting no change", "least_change_taken_as_resolved": "22%"}, "refractive index": {"bar": "missed, with an error in a change of 11%, against a bar of 3.5% and 22% for predicting no change", "least_change_taken_as_resolved": "13%"}, "mean bond length": {"bar": "missed, with an error in a change of 2.7% among films, against a bar of 2% and 22% for predicting no change", "least_change_taken_as_resolved": "4%"}, "mean coordination number": {"bar": "missed, with an error in a change of 13% (15% among films), against a bar of 10% and 69% for predicting no change", "least_change_taken_as_resolved": "17%"}}, "failed": {"Tauc gap, between like materials": "an error in a change of 29%, against a bar of 9% and 24% for predicting no change"}}, "atoms_in_the_cell": {"As": 24, "Si": 15, "Te": 63}, "density_g_per_cm3": 5.005, "youngs_modulus_gpa": 18.203, "mean_coordination": 2.529, "mean_bond_length_angstrom": 2.594, "formation_energy_ev_per_atom": 0.062, "refractive_index": 3.744, "tauc_gap_ev": 0.91, "bulk_modulus_gpa": 15.017, "shear_modulus_gpa": 7.012, "hse06_gap_between_levels_at_gamma_ev": 0.279, "failures": ["It gave no response to a field. Its gap in r²SCAN is under 0.25 eV, which is too narrow for a finite field."], "structure_from_the_learned_potential": {"cubic_cell_side_angstrom": 14.909, "positions_angstrom": {"As": [[5.824, 0.382, 11.326], [4.275, 8.544, 13.423], [6.008, 7.503, 11.923], [1.75, 4.343, 12.165], [4.561, 10.871, 1.308], [14.373, 2.904, 7.312], [14.389, 12.557, 10.674], [3.243, 1.452, 14.367], [8.903, 13.622, 10.555], [7.698, 6.762, 3.668], [12.208, 11.122, 2.482], [13.282, 4.924, 6.435], [13.004, 1.598, 0.477], [8.598, 12.911, 6.693], [6.281, 0.813, 3.915], [13.085, 4.297, 2.633], [4.811, 2.888, 0.738], [14.399, 5.364, 10.234], [7.099, 2.331, 10.443], [11.977, 2.063, 2.685], [11.291, 11.049, 4.8], [2.245, 8.937, 12.063], [4.097, 1.806, 4.585], [0.498, 2.265, 12.68]], "Si": [[13.387, 11.02, 12.215], [6.424, 1.355, 1.586], [9.173, 10.092, 4.13], [4.892, 10.828, 13.813], [6.673, 13.876, 9.623], [7.511, 9.31, 11.528], [10.075, 13.054, 8.543], [13.601, 11.482, 8.754], [9.534, 6.672, 13.194], [3.234, 2.741, 2.52], [3.927, 1.538, 10.476], [4.237, 14.195, 14.662], [7.759, 2.702, 4.097], [11.877, 13.515, 14.399], [11.254, 7.45, 1.88]], "Te": [[2.435, 5.511, 14.436], [1.669, 0.543, 10.994], [14.406, 13.74, 14.246], [5.422, 11.325, 5.338], [3.205, 13.097, 1.757], [10.931, 0.892, 13.884], [1.49, 10.206, 3.739], [0.518, 2.757, 4.917], [5.596, 7.93, 2.585], [12.399, 8.633, 5.19], [14.578, 12.194, 3.021], [7.305, 11.711, 3.428], [13.083, 4.163, 14.873], [8.237, 8.383, 5.724], [7.369, 11.105, 13.313], [9.461, 1.251, 10.149], [1.488, 1.211, 1.473], [4.671, 8.212, 9.078], [2.917, 14.377, 4.943], [12.769, 14.579, 10.667], [9.969, 4.262, 12.513], [8.553, 2.698, 1.689], [5.281, 11.761, 9.653], [11.73, 7.368, 14.322], [4.088, 2.01, 8.001], [13.357, 3.18, 11.301], [0.3, 6.732, 6.136], [10.204, 14.262, 5.173], [3.527, 12.71, 12.745], [8.099, 5.439, 8.817], [14.828, 10.996, 14.272], [11.011, 13.398, 1.867], [12.266, 5.722, 8.719], [2.517, 9.238, 1.13], [9.782, 8.283, 11.254], [5.641, 6.01, 7.618], [2.353, 5.108, 2.798], [4.248, 3.746, 11.63], [2.087, 0.074, 7.575], [13.699, 0.714, 4.133], [2.497, 7.019, 10.308], [9.387, 9.139, 1.797], [0.516, 7.414, 13.412], [6.76, 14.768, 7.276], [0.218, 9.51, 8.709], [2.522, 5.207, 5.667], [4.361, 8.704, 4.875], [14.291, 12.877, 6.785], [6.242, 4.677, 4.588], [11.173, 10.765, 8.695], [10.645, 5.314, 3.032], [7.302, 6.955, 14.303], [1.299, 4.029, 8.8], [11.055, 11.589, 12.997], [1.666, 11.058, 6.653], [9.547, 5.255, 6.502], [13.505, 8.726, 11.214], [7.346, 3.489, 12.824], [7.489, 10.193, 9.129], [6.751, 14.341, 0.004], [9.608, 2.485, 5.842], [13.525, 8.121, 2.732], [11.924, 14.695, 7.875]]}}, "structure_relaxed_by_dft": {"cubic_cell_side_angstrom": 15.042, "positions_angstrom": {"As": [[5.816, 0.3, 11.429], [4.314, 8.673, 13.585], [6.032, 7.605, 12.121], [1.87, 4.399, 12.264], [4.64, 11.002, 1.365], [14.533, 2.817, 7.469], [14.376, 12.75, 10.673], [3.331, 1.483, 14.58], [8.743, 13.2, 10.514], [7.783, 6.834, 3.438], [12.294, 11.286, 2.343], [13.315, 4.767, 6.579], [13.235, 1.625, 0.709], [8.534, 13.167, 6.577], [6.475, 0.858, 3.892], [13.249, 4.391, 2.907], [4.893, 2.962, 0.814], [14.526, 5.352, 10.353], [7.348, 2.113, 10.627], [12.143, 2.154, 2.897], [11.393, 11.197, 4.66], [2.386, 9.169, 12.107], [4.35, 1.806, 4.679], [0.637, 2.327, 12.937]], "Si": [[13.443, 11.181, 12.233], [6.575, 1.445, 1.584], [9.307, 10.138, 3.992], [4.943, 10.963, 13.99], [6.594, 13.906, 9.664], [7.499, 9.44, 11.643], [9.996, 13.074, 8.461], [13.571, 11.613, 8.774], [9.643, 6.778, 13.221], [3.375, 2.728, 2.642], [3.925, 1.514, 10.612], [4.367, 14.352, 14.827], [7.912, 2.786, 4.096], [12.001, 13.694, 14.523], [11.437, 7.501, 1.82]], "Te": [[2.45, 5.695, 14.48], [1.692, 0.542, 11.232], [14.527, 13.885, 14.283], [5.701, 11.41, 5.326], [3.264, 13.252, 1.756], [11.249, 1.035, 14.062], [1.434, 10.489, 3.667], [0.642, 2.686, 5.106], [5.511, 7.959, 2.601], [12.745, 8.94, 5.132], [14.626, 12.419, 2.986], [7.435, 11.762, 3.271], [13.439, 4.189, 0.265], [8.441, 8.356, 5.543], [7.401, 11.223, 13.446], [9.483, 0.628, 11.075], [1.636, 1.224, 1.581], [4.181, 8.126, 8.371], [3.204, 14.482, 4.905], [12.689, 14.712, 10.711], [10.106, 4.354, 12.624], [8.778, 2.676, 1.703], [5.148, 11.802, 9.473], [11.848, 7.434, 14.351], [4.036, 1.969, 8.105], [13.548, 3.274, 11.683], [0.147, 6.654, 6.249], [10.159, 14.549, 5.108], [3.619, 12.871, 12.9], [7.841, 5.472, 9.044], [14.986, 11.143, 14.216], [11.111, 13.614, 1.844], [12.316, 5.575, 8.854], [2.518, 9.403, 1.235], [9.793, 8.449, 11.315], [5.25, 5.578, 8.133], [2.382, 5.079, 2.855], [4.335, 3.677, 11.846], [2.585, 14.654, 7.671], [13.806, 0.774, 4.404], [2.462, 7.232, 10.344], [9.515, 9.151, 1.67], [0.641, 7.598, 13.384], [6.877, 0.029, 7.446], [0.207, 9.749, 8.907], [2.573, 5.546, 5.607], [4.484, 8.803, 4.973], [14.306, 13.058, 6.841], [6.396, 4.785, 4.438], [11.164, 10.797, 8.553], [10.796, 5.468, 3.137], [7.388, 7.024, 14.344], [1.273, 4.032, 8.927], [11.14, 11.759, 13.15], [1.603, 11.456, 6.733], [9.418, 5.286, 6.811], [13.545, 8.868, 11.2], [7.548, 3.373, 12.967], [7.386, 10.215, 9.213], [6.88, 14.562, 15.024], [9.636, 2.535, 5.986], [13.693, 8.343, 2.617], [11.8, 14.828, 8.004]]}}, "run_times": ["melt and quench on a learned NEP in LAMMPS, and an anneal on PET-MAD-S 1.6, 6 runs (98 to 102 atoms): 1,177 to 1,520 s each on 4 vCPUs (AMD EPYC).", "r²SCAN+rVV10 relaxation in VASP, 6 runs (98 to 102 atoms): 935 to 1,745 s each on 16 vCPUs (AMD EPYC, Intel Xeon).", "r²SCAN response to a field in VASP, with no result, 3 runs: 55 to 183 s each on 16 vCPUs (AMD EPYC, Intel Xeon).", "r²SCAN+rVV10 elastic constants in VASP, 6 runs (98 to 102 atoms): 933 to 1,398 s each on 16 vCPUs (AMD EPYC, Intel Xeon).", "HSE06 levels in VASP, 4 runs (98 to 102 atoms): 146 to 270 s each on 16 vCPUs (AMD EPYC, Intel Xeon).", "r²SCAN optical spectrum in VASP, 4 runs (98 to 102 atoms): 623 to 1,239 s each on 16 vCPUs (AMD EPYC, Intel Xeon).", "r²SCAN response to a field in VASP (102 atoms): 2,519 s on 16 vCPUs (Intel Xeon).", "r²SCAN+rVV10 force constants in VASP (102 atoms): 960 s on 16 vCPUs (AMD EPYC)."]}